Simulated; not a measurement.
{"formula": "K2AgIn3Se6", "space_group": "C2/c", "property": "relaxed structure and ground state", "method": {"name": "r²SCAN", "program": "VASP 6.6.1", "in_general": "The crystal is relaxed with density functional theory in VASP, a plane-wave PAW code, using r²SCAN, a meta-GGA functional, with spin. DFT starts from a learned potential's guess (PET-MAD or PET-OMat) where that lies near the starting structure, and from the starting structure too where the guess goes far. A few collinear magnetic orders are tried wherever a moment survives, and the relaxation keeps the starting symmetry unless such an order lowers it. All this is at 0 K, for perfectly ordered crystals, without zero-point energy, spin–orbit coupling, a Hubbard U or long-range dispersion forces. VASP gives the energies, forces and stresses, and our own optimiser moves the atoms and the cell, with the stress corrected for the finite cutoff."}, "values": {"volume_Å3_per_atom": 30.64, "density_g_per_cm3": 4.54, "formation_energy_eV_per_atom": -0.932, "cohesive_energy_eV_per_atom": 3.18, "band_gap_eV": 1.57, "least_direct_gap_eV": 1.57, "magnetic_order": "none"}, "structure": {"cell": {"a": 11.778, "b": 11.765, "c": 21.442, "beta": 98.15}, "sites": [["K", "8f", 0.0682, 0.1763, 0.0835], ["K", "8f", 0.1535, 0.4511, 0.4163], ["Ag", "4e", 0, 0.0626, 0.25], ["Ag", "4e", 0, 0.5663, 0.25], ["In", "8f", 0.0359, 0.185, 0.8895], ["In", "8f", 0.2135, 0.4364, 0.6116], ["In", "8f", 0.2461, 0.186, 0.7499], ["Se", "8f", 0.0475, 0.3338, 0.5391], ["Se", "8f", 0.1013, 0.4265, 0.1752], ["Se", "8f", 0.1168, 0.0546, 0.674], ["Se", "8f", 0.1408, 0.201, 0.3252], ["Se", "8f", 0.1575, 0.0374, 0.9612], ["Se", "8f", 0.1556, 0.3163, 0.8262]], "relaxed_in": "r²SCAN", "starting_structure": "a calculated one from the Materials Project", "before_relaxation": {"space_group": "C2/c", "cell": {"a": 11.748, "b": 11.724, "c": 21.384, "beta": 98.1}, "sites": [["K", "8f", 0.0699, 0.1773, 0.0831], ["K", "8f", 0.1549, 0.4498, 0.4168], ["Ag", "4e", 0, 0.0625, 0.25], ["Ag", "4e", 0, 0.5653, 0.25], ["In", "8f", 0.0351, 0.1862, 0.8886], ["In", "8f", 0.2146, 0.4369, 0.6117], ["In", "8f", 0.2471, 0.186, 0.75], ["Se", "8f", 0.0483, 0.334, 0.5393], ["Se", "8f", 0.1006, 0.4261, 0.1748], ["Se", "8f", 0.1171, 0.0544, 0.6744], ["Se", "8f", 0.1397, 0.201, 0.3254], ["Se", "8f", 0.1564, 0.0385, 0.9609], ["Se", "8f", 0.1556, 0.3175, 0.8257]]}}, "notes_on_the_results": {"notes": ["Relaxed K₂AgIn₃Se₆: space group C2/c, 48 atoms in the primitive cell, 30.64 Å³ per atom, 4.54 g/cm³", "Neighbours: K1 and K2 have 7 Se at 3.34 to 3.69 Å. Ag1 and Ag2 have 4 Se at 2.66 to 2.69 Å [AgSe₄ tetrahedron, angles 105 to 118°]. In1, In2 and In3 have 4 Se at 2.58 to 2.61 Å [InSe₄ tetrahedron, angles 101 to 120°]. Se1 and Se5 have 2 In at 2.61 Å (106° apart) and 3 K at 3.34 to 3.69 Å. Se2, Se3, Se4 and Se6 have 2 In at 2.58 to 2.60 Å, 1 Ag at 2.66 to 2.69 Å and 2 K at 3.34 to 3.54 Å. The shortest K–Ag distance is 4.00 Å.", "Formation energy: −0.932 eV per atom, from bcc K (space group Im-3m), fcc Ag (space group Fm-3m), tetragonal In (space group I4/mmm) and trigonal Se (space group P3_121).", "Magnetism: no moments survive from a start with parallel spins.", "Band gap (r²SCAN): 1.57 eV, direct, at Γ."]}, "run_times": {"this_calculation": ["The learned potential PET-MAD, first guess at the structure, which DFT may not use (48 atoms): 10 s on 4 vCPUs (AMD EPYC).", "VASP, r²SCAN single point, 2 runs (48 atoms): 25 min (9 k-points, spin-polarised, light settings) and 46 min (16 k-points) on 16 vCPUs.", "The learned potential PET-OMat, finite-difference Hessian to precondition DFT's relaxation (48 atoms): 16 s on 4 vCPUs (AMD EPYC).", "VASP, r²SCAN relaxation (48 atoms, 9 k-points, 3 steps): 24 min on 32 vCPUs (AMD EPYC).", "VASP, r²SCAN single point with band energies (48 atoms, 9 k-points, bands at 45 k-points): 3.6 h on 16 vCPUs (AMD EPYC).", "Together these used 89 vCPU-hours."]}}